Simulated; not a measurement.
{"formula": "BaSrGe3", "space_group": "Cmmm", "property": "electric field gradients and quadrupole couplings", "method": {"name": "r²SCAN", "program": "dft", "known_error": "In our tests on 74 crystals, 83 quadrupole couplings of various elements lay typically 10% from the measured ones, and within 25% four times in five, though small ones can be far off."}, "notes": ["The gradients are for atoms at rest. Vzz is the tensor's principal value of largest size. A coupling is the size of eQVzz/h, for the isotope's tabulated quadrupole moment Q (Stone, IAEA, INDC(NDS)-0833, 2021). A site's number counts its element's sites in the structure's order."], "caution": "Some of these results are doubtful; see the notes after them.", "structure": {"cell": {"a": 9.097, "b": 15.071, "c": 4.525}, "sites": [["Ba", "2a", 0, 0, 0], ["Ba", "2b", 0.5, 0, 0], ["Sr", "4e", 0.25, 0.25, 0], ["Ge", "4j", 0, 0.1688, 0.5], ["Ge", "8q", 0.239, 0.0843, 0.5]], "relaxed_in": "r²SCAN", "starting_structure": "a calculated one from the Alexandria database"}, "values": {"sites": {"Ba1": {"Vzz_1e21_V_per_m2": -3.45, "asymmetry": 0.45, "Vzz_axis": "along c", "isotope": "137Ba", "quadrupole_coupling_size_MHz": 19.7, "highest_NQR_line_MHz": 10.2}, "Ba2": {"Vzz_1e21_V_per_m2": 12.6, "asymmetry": 0.64, "Vzz_axis": "along b", "isotope": "137Ba", "quadrupole_coupling_size_MHz": 72.0, "highest_NQR_line_MHz": 38.4}, "Sr": {"Vzz_1e21_V_per_m2": 6.49, "asymmetry": 0.52, "isotope": "87Sr", "quadrupole_coupling_size_MHz": 47.9, "highest_NQR_line_MHz": 7.81}, "Ge1": {"Vzz_1e21_V_per_m2": -4.17, "asymmetry": 0.46, "isotope": "73Ge", "quadrupole_coupling_size_MHz": 19.8, "highest_NQR_line_MHz": 3.24}, "Ge2": {"Vzz_1e21_V_per_m2": -4.45, "asymmetry": 0.09, "isotope": "73Ge", "quadrupole_coupling_size_MHz": 21.1, "highest_NQR_line_MHz": 3.51}}}, "ground_state": {"method": "r²SCAN", "program": "dft", "energy_above_hull_meV_per_atom": 91, "magnetic_order": "none"}, "notes_on_the_results": {"notes": ["At Sr, Ge1 and Ge2, a coarser mesh of k-points may change the gradient by up to a quarter, or by 0.04 × 10²¹ V/m² where it is small.", "The remaining notes are on the crystal's structure and ground state.", "Another structure of this formula, one from Alexandria in space group Cmcm, lies 37 meV per atom below the crystal."]}, "run_times": {"this_property": ["r²SCAN single point with electric field gradients, 2 runs (10 atoms): 13 s (1,248 k-points) and 13 s (600 k-points) on 16 vCPUs."]}}